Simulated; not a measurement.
{"formula": "Rb3K5Cl8", "space_group": "R-3m", "property": "orbital make-up of the electronic states", "method": {"name": "r²SCAN+rVV10, with Löwdin's projections of the states", "program": "our DFT code", "known_error": "In our tests on 61 crystals, our DFT code and VASP agreed within 0.05 eV on a centre and 1 point on a share nine times in ten, but another choice of orbitals often changes a share by 10 to 60% of itself, and typically moves a centre by 0.1 eV, or by 0.3 for an early metal's d and 0.7 for a metal's p."}, "notes": ["Our DFT code projects the states on free atoms' orbitals, made orthogonal by Löwdin's method, and our own script averages over energy, so counts and shares are approximate.", "A shell's centre is the mean energy of the middle 80% of its filled states, over all its element's atoms, and its marks are the means around their 10% and 90% points. Its count includes its share of the bonds, so a formally empty shell has one too.", "Energies are from the valence-band top, and states are counted down to −17 eV. A shell may have gaps between its marks, so its centre is a mean and needn't be a level. Weight in a distant band can pull a mark far out, and the centre too.", "The shares of the highest filled and the lowest empty state are means over any states that are degenerate with them. Those within 0.3 eV can differ, since a flatter band nearby can outweigh that state.", "These states are calculated without spin–orbit coupling, which would split Rb 4p.", "The remaining notes are on the crystal's structure and ground state.", "The gap of a halide in r²SCAN+rVV10 is typically 25 to 35% too narrow, by our tests."], "caution": "Some of these results are doubtful; see the notes after them.", "structure": {"cell": {"a": 8.981, "c": 22.029}, "sites": [["Rb", "9d", 0.5, 0, 0.5], ["K", "3a", 0, 0, 0], ["K", "3b", 0, 0, 0.5], ["K", "9e", 0.5, 0, 0], ["Cl", "6c", 0, 0, 0.2547], ["Cl", "18h", 0.1637, 0.8363, 0.5864]], "relaxed_in": "r²SCAN+rVV10", "starting_structure": "a calculated one from the Alexandria database"}, "values": {"filled_shells": {"Rb 4p": {"electrons_per_atom": 6.0, "centre_eV": -8.13, "lower_mark_eV": -8.2, "upper_mark_eV": -8.1}, "K 3p": {"electrons_per_atom": 6.0, "centre_eV": -10.84, "lower_mark_eV": -11.0, "upper_mark_eV": -10.7}, "Cl 3p": {"electrons_per_atom": 5.8, "centre_eV": -0.4, "lower_mark_eV": -0.8, "upper_mark_eV": -0.2}}, "shares_within_0.3_eV_of_the_valence_band_top_percent": {"Cl 3p": 98, "the rest": 2}, "shares_within_0.3_eV_of_the_conduction_band_bottom_percent": {"Cl 3p": 2, "the rest": 98}, "shares_of_the_highest_filled_state_percent": {"Cl 3p": 99, "the rest": 1}, "shares_of_the_lowest_empty_state_percent": {"the rest": 100}}, "ground_state": {"method": "r²SCAN+rVV10", "program": "our DFT code", "energy_above_hull_meV_per_atom": 6, "magnetic_order": "none"}, "notes_on_the_results": {"notes": ["The highest energy at which Rb 4p holds most of the states is −8.04 eV, and the next band begins 6.95 eV above that. The highest energy at which K 3p holds most of the states is −10.64 eV, and the next band begins 2.40 eV above that.", "The rest of the states lies in shells that aren't named, such as most elements' outer s, or in no orbital, as between the atoms. At the conduction-band bottom it is so large that the named shells are a poor description. Most metals' empty p shells aren't projected on, so their neighbours' counts and shares take in part of that weight."]}, "run_times": {"this_property": ["Our DFT code, r²SCAN+rVV10 single point with density of states (16 atoms, 4×4×4 k-mesh, 8×8×8 k-mesh for the density of states): 34 s on 16 vCPUs (Intel Xeon)."]}}